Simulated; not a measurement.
{"formula": "MgHg2Cd2Te5", "space_group": "I-4m2", "property": "band gap under pressure", "method": {"name": "r²SCAN+rVV10, from cells of slightly less and more volume with the shape and atoms relaxed, at 0 K", "program": "dft", "known_error": "In our tests of r²SCAN on nine mostly stiff crystals without moments, the gap's dE/d ln V was on average 1.0 eV from the measured one and its dE/dP 7 meV per GPa, though a soft crystal's error per GPa can be many times that."}, "notes": ["The remaining notes are on the crystal's structure and ground state.", "The ground state's two gaps alone don't show whether spin–orbit coupling has inverted the bands.", "Without spin–orbit coupling, a narrow gap in r²SCAN+rVV10 of a compound of Sb, Te, Hg or Tl can be too wide as well as too narrow.", "With spin–orbit coupling a gap in r²SCAN+rVV10 is usually too narrow, unless the bands are inverted, so it needn't be nearer the real one than the gap without."], "caution": "Some of these results are doubtful; see the notes after them.", "values": {"gap_slope_with_pressure_meV_per_GPa": 66.1, "gap_slope_with_log_volume_eV": -2.78, "least_direct_gap_slope_with_log_volume_eV": -2.78, "hydrostatic_bulk_modulus_GPa": 42.0}, "structure": {"cell": {"a": 4.606, "c": 32.43}, "sites": [["Mg", "2a", 0, 0, 0], ["Hg", "4e", 0, 0, 0.1997], ["Cd", "4e", 0, 0, 0.401], ["Te", "2c", 0, 0.5, 0.25], ["Te", "4f", 0, 0.5, 0.0484], ["Te", "4f", 0, 0.5, 0.6491]], "relaxed_in": "r²SCAN+rVV10", "starting_structure": "a calculated one, made by putting other elements into a structure from the Materials Project or the Crystallography Open Database and relaxing it with the learned potential PET-OMat"}, "ground_state": {"method": "r²SCAN+rVV10", "program": "dft", "energy_above_hull_meV_per_atom": 4, "band_gap_eV": 0.66, "band_gap_with_spin_orbit_eV": 0.43, "magnetic_order": "none"}, "notes_on_the_results": {"notes": ["With 2% less and more volume (steps of 0.02 in ln V), and the shape and atoms relaxed, the pressure changes by +0.88 and −0.80 GPa, which is a bulk modulus of 42.0 GPa. Each 1% of volume changes a by 0.33% and c by 0.35%.", "The r²SCAN+rVV10 gap changes by +56 meV when squeezed and by −55 meV when stretched, so dE/d ln V is −2.78 eV and dE/dP is 66.1 meV per GPa.", "The gap stays direct, so the least direct gap has nearly the same slope.", "Spin–orbit coupling may invert the bands, and these values, which leave it out, could then be far off."]}, "run_times": {"this_property": ["r²SCAN+rVV10 relaxation in a fixed cell, 5 runs (10 atoms, 128 k-points): from 14 s (1 step) to 42 s (3 steps) on 16 vCPUs (AMD EPYC), summing to 2.2 min.", "r²SCAN+rVV10 single point with band energies, 2 runs (10 atoms, 81 k-points): 33 s (bands at 34 k-points) and 33 s (bands at 24 k-points) on 4 vCPUs (AMD EPYC).", "r²SCAN+rVV10 single point with band energies (10 atoms, 81 k-points, bands at 34 k-points): 21 s on 16 vCPUs (Intel Xeon).", "Together these used 45 vCPU-minutes."]}}